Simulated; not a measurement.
{"formula": "Ca9Bi3N2", "space_group": "P-3m1", "property": "relaxed structure and formation energy", "method": {"name": "r²SCAN+rVV10", "program": "our DFT code"}, "notes": ["A learned potential took the relaxation's first steps, and DFT finished it. No distortion of lower symmetry was looked for, except any that an order of spins or orbitals brings, so the crystal may be unstable against one.", "The values with spin–orbit coupling rest on a further run, with no atom moved. All the others leave it out. In our tests on six compounds, our DFT code and VASP differed by 0.01 eV per atom on average in the coupling's effect on the formation energy.", "The hull is built from a list of measured and predicted phases of these elements, in the same method. Most of those were relaxed by a learned potential and then loosely by DFT, which in a few left the potential's cell as it was.", "Without spin–orbit coupling, which lowers free atoms of Tl, Pb, Bi and Po, the cohesive energy is too high.", "The states at the Fermi level are averaged over about 0.1 eV.", "A label such as Ca1 counts that element's sites, in the structure's order.", "The formation energy is relative to fcc Ca, rhombohedral Bi and N₂ molecules.", "Our list of phases has no other structure of this formula, so none was compared."], "values": {"formation_energy_eV_per_atom": -1.064, "energy_above_hull_meV_per_atom": 33, "cohesive_energy_eV_per_atom": 3.72, "band_gap_eV": 0.0, "states_at_fermi_level_per_eV_per_atom": 0.23, "unenhanced_sommerfeld_coefficient_mJ_per_K2_per_mol_of_atoms": 0.53, "density_g_per_cm3": 4.71, "volume_Å3_per_atom": 25.6, "magnetic_order": "none", "formation_energy_with_spin_orbit_eV_per_atom": -1.044, "band_gap_with_spin_orbit_eV": 0.0, "states_at_fermi_level_with_spin_orbit_per_eV_per_atom": 0.23, "dimensions_of_bonding": 3, "is_polar": false, "nearest_neighbours_Å": {"Ca–N": 2.35, "Ca–Bi": 3.47}, "neighbours": {"Ca1": "2 N at 2.46 Å (180° apart), 8 Ca (4 at 3.40 and 4 at 3.48 Å) and 4 Bi (2 at 3.48 and 2 at 3.50 Å)", "Ca2": "1 N at 2.35 Å, 4 Ca (2 at 3.35 and 2 at 3.40 Å) and 4 Bi (1 at 3.47, 2 at 3.48 and 1 at 3.49 Å)", "Bi1": "12 Ca (6 at 3.47 and 6 at 3.48 Å) [cuboctahedron]", "Bi2": "12 Ca (6 at 3.48, 3 at 3.49 and 3 at 3.50 Å) [cuboctahedron]", "N": "6 Ca (3 at 2.35 and 3 at 2.46 Å) [NCa₆ octahedron]"}, "lowest_mixture_of_other_formulas": [{"formula": "Ca3BiN", "space_group": "Pm-3m", "share_of_atoms": 0.714, "formation_energy_eV_per_atom": -1.254, "structure_is_from": "the Materials Project"}, {"formula": "Ca2Bi", "space_group": "I4/mmm", "share_of_atoms": 0.214, "formation_energy_eV_per_atom": -0.938, "structure_is_from": "the Materials Project"}, {"formula": "Ca", "share_of_atoms": 0.071}], "energy_above_that_mixture_meV_per_atom": 33}, "structure": {"cell": {"a": 6.964, "c": 8.534}, "sites": [["Ca", "3e", 0.5, 0, 0], ["Ca", "6i", 0.1731, 0.8269, 0.3241], ["Bi", "1a", 0, 0, 0], ["Bi", "2d", "1/3", "2/3", 0.6644], ["N", "2d", "1/3", "2/3", 0.1666]], "relaxed_in": "r²SCAN+rVV10", "before_relaxation": {"source": "a calculated one from the Alexandria database", "space_group": "P-3m1", "cell": {"a": 7.052, "c": 8.638}, "sites": [["Ca", "3e", 0.5, 0, 0], ["Ca", "6i", 0.1735, 0.8265, 0.3236], ["Bi", "1a", 0, 0, 0], ["Bi", "2d", "1/3", "2/3", 0.665], ["N", "2d", "1/3", "2/3", 0.1672]]}}, "notes_on_the_results": {"notes": ["The relaxed crystal is itself among the listed phases, one from Alexandria.", "No moments survive from a start with parallel spins."], "on_the_method": {"known_error": "On compounds with a large volume per atom in our tests, it missed measured formation enthalpies by 0.06 eV per atom and volumes by 1.7% on average. Its competing phases and elements may have used any of our builds. Put on one zero, their energies agreed within 0.13 meV per atom in nine of ten, but about one magnetic run in fifty ended in another state."}}, "run_times": {"relaxation_and_ground_state": ["The learned potential PET-MAD, first guess at the structure, which DFT may not use (14 atoms): 10 s on 4 vCPUs (Intel Xeon).", "Our DFT code, r²SCAN+rVV10 single point, 2 runs (14 atoms): 12 s (100 k-points, light settings) and 22 s (36 k-points, spin-polarised) on 4 vCPUs (AMD EPYC).", "Our DFT code, r²SCAN+rVV10 single point, 2 runs (14 atoms): 8 s (100 k-points, spin-polarised, light settings) and 10 s (288 k-points) on 16 vCPUs (AMD EPYC).", "Our DFT code, r²SCAN+rVV10 relaxation (14 atoms, 135 k-points, 5 steps): 11 s on 16 vCPUs (AMD EPYC).", "Our DFT code, r²SCAN+rVV10 single point with band energies (14 atoms, 144 k-points, bands at 104 k-points): 16 s on 16 vCPUs (AMD EPYC).", "Our DFT code, r²SCAN+rVV10 single point with density of states (14 atoms, 72 k-points, 576-point k-mesh for the density of states): 12 s on 16 vCPUs (AMD EPYC).", "Our DFT code, r²SCAN+rVV10+SOC single point with density of states (14 atoms, 72 k-points, 576-point k-mesh for the density of states): 39 s on 16 vCPUs (AMD EPYC).", "Together these used 29 vCPU-minutes."]}}